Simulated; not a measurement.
{"material": "amorphous SiO₂/largely crystalline HfO₂ with an oxide layer of 75% Ba and 25% V", "family": "dipole layers between amorphous silica and largely crystalline hafnia", "design": {"dopant": "V", "codopant": "Ba", "share": 75}, "added_cations_1e14_per_cm2": {"Ba": 5.44, "V": 1.81}, "method": "Learned potentials made this structure. NEP89 quenched the two films, and PET-MAD relaxed them, and then, with every mass set to 25 u, melted the middle of the stack at 5000 K, held it at 3200 K for 4.5 ps, cooled it to 1400 K in 9 ps and then to 100 K, and relaxed it. r²SCAN at 500 eV (PAW, Γ point, dipole correction) then relaxed it for up to 12 steps, towards 0.12 eV/Å. Atoms tagged 0 stayed where the potentials put them, and those tagged 2 moved as one body. The undoped stacks' and crystalline oxides' values were calculated beforehand in the DFT code, with the same PAW files. A threshold shift is the vacuum step of a blank, which is the same stack with a layer of HfO₂, less this stack's.", "check_against_measurements": "This method missed its check: for six elements, differences between mean shifts were 0.32 V off, where 0.25 was allowed and predicting no change gives 0.44. That supports a large change's direction, and not its size. The other quantities are unchecked. No measured shift was compared for Ba. No measured shift was compared for V.", "limits": "There is no silicon channel, gate metal or fixed charge, and the layer was put at the interface by hand. The potentials have no explicit long-range electrostatics. PET-MAD's energies favour large dipoles more than r²SCAN's do, so it probably exaggerates differences between layers. The slab's free faces can set its gap. The melt's height is fixed by an assumed volume for each oxide, which the added thickness mostly repeats.", "note": "This is one small glass. Its step scatters from glass to glass by 0.6 to 1.2 V, depending on the layer, so only the mean of many is a prediction. A state's shares are as the DFT code divides it among the atoms, and another division would give other shares.", "zero_of_the_shifts": "The blank only adds HfO₂ to HfO₂, which should shift nothing, yet its vacuum step lies 0.26 ± 0.05 V from that of the stack with no layer, for an unknown cause. So the zero of these shifts is unsure by about that much, and those from the blank were mostly more negative than the measured ones.", "threshold_shift_of_all_cells_V": {"mean": -1.229, "standard_error": 0.091, "cells": 128, "mean_from_the_stack_with_no_layer": -0.965}, "r2SCAN": {"vacuum_step_hafnia_less_silica_eV": 2.227, "slab_gap_eV": 1.787, "highest_filled_state_shares": {"Si": 0.0, "O": 0.94, "Hf": 0.05, "Ba": 0.0, "V": 0.0}, "lowest_empty_state_shares": {"Si": 0.31, "O": 0.66, "Hf": 0.0, "Ba": 0.03, "V": 0.0}, "threshold_shift_V": -3.853, "largest_force_left_eV_per_angstrom": 0.12, "dopants": {"Ba": {"effective_coordination_number": 5.17, "oxygen_bond_angstrom": 2.673, "share_of_its_oxygens_on_Si": 0.32, "share_of_its_oxygens_on_Hf": 0.68}, "V": {"effective_coordination_number": 3.69, "oxygen_bond_angstrom": 1.703, "share_of_its_oxygens_on_Si": 0.12, "share_of_its_oxygens_on_Hf": 0.5}}, "Si_O_Si_bridges": 44, "oxygens_on_one_Si": 8, "O_O_bonds": 0}, "structure_from_the_learned_potentials": {"cell_angstrom": [10.5, 10.5, 30.0], "elements": "Si Si O O Si O O Si O Si Si Si O O O O Si Si O O O O Si O O O O O Si O Si O O O O O Si O Si O Si O O O O O O O O O Si O Si Si Si Si O Si O O O O O Si Si O O O O O O Si O O O O O O Hf O O O O O Hf O O Hf O Hf O O Hf O O O Hf Hf O Hf Hf O O Hf O O O O Hf Hf O Hf Hf Hf O O O O Hf O O O O O O O Hf O Hf Hf O O Hf O O O O Hf Hf Hf O Hf O O Ba V O O O O Ba O Ba O O O V O O Ba O Ba Ba", "tags": "1001111011100101110100101010010110101001110001111110100011100001001110101122122121122222211111211212222112122221212111122211111121222121212111221111111111111111111", "positions_angstrom": [[8.152, 4.845, 12.428], [10.06, 7.42, 6.401], [2.42, 7.739, 7.54], [3.698, 8.361, 9.969], [7.001, 9.592, 17.81], [0.86, 3.459, 9.654], [6.404, 5.946, 9.965], [6.4, 3.985, 6.948], [7.744, 1.047, 13.232], [1.283, 1.684, 11.974], [8.742, 0.85, 12.026], [7.18, 6.887, 6.095], [9.618, 8.591, 7.453], [1.892, 0.873, 13.248], [2.889, 2.609, 8.464], [0.584, 9.441, 9.87], [1.966, 4.128, 10.673], [7.657, 4.942, 9.63], [6.654, 5.325, 6.005], [1.327, 5.606, 10.906], [2.307, 5.9, 5.744], [6.117, 7.909, 5.364], [6.002, 6.288, 11.564], [0.992, 3.598, 6.938], [3.576, 4.162, 10.232], [8.722, 7.001, 5.535], [10.016, 7.453, 11.148], [6.251, 1.048, 8.512], [8.091, 9.01, 7.818], [5.039, 5.229, 12.246], [3.432, 8.661, 8.39], [1.962, 0.942, 10.678], [10.16, 1.717, 11.972], [0.709, 1.144, 8.385], [7.624, 4.0, 11.051], [4.889, 4.062, 7.517], [10.206, 5.889, 10.948], [2.571, 5.163, 8.218], [4.986, 8.916, 5.989], [2.467, 9.14, 14.688], [1.538, 0.124, 9.322], [0.307, 2.273, 19.32], [0.806, 8.001, 5.497], [0.138, 6.085, 7.162], [6.625, 2.439, 6.366], [3.747, 9.62, 12.401], [7.805, 1.178, 10.674], [9.749, 5.032, 12.263], [7.617, 4.079, 13.731], [9.19, 5.514, 9.715], [4.599, 9.028, 11.149], [2.778, 10.134, 8.382], [0.03, 8.943, 11.317], [1.266, 2.675, 8.273], [3.678, 4.028, 8.584], [6.469, 0.862, 6.887], [5.517, 7.842, 11.713], [2.332, 9.793, 13.259], [7.484, 6.313, 12.283], [7.447, 4.266, 8.147], [7.717, 10.283, 6.831], [4.834, 8.659, 7.596], [3.55, 8.438, 5.303], [6.851, 0.227, 9.783], [1.484, 5.181, 6.992], [7.299, 7.582, 7.581], [1.925, 3.197, 12.022], [7.738, 9.453, 9.329], [9.288, 9.808, 11.881], [5.354, 0.035, 5.962], [5.554, 10.279, 10.685], [2.321, 7.546, 5.925], [1.879, 0.591, 17.039], [1.24, 8.936, 12.395], [3.806, 4.275, 24.646], [6.251, 7.769, 24.694], [8.416, 0.763, 20.981], [6.571, 6.017, 22.882], [7.688, 0.769, 23.162], [8.415, 6.44, 15.256], [3.85, 6.014, 22.686], [8.028, 6.087, 19.08], [2.768, 7.734, 21.06], [9.105, 9.517, 22.685], [7.688, 4.268, 23.168], [9.059, 7.769, 24.643], [3.805, 0.77, 24.637], [2.439, 7.766, 23.163], [6.246, 0.764, 24.687], [5.356, 6.58, 16.585], [5.116, 0.828, 20.834], [7.9, 4.259, 21.019], [9.325, 9.382, 20.551], [3.862, 5.044, 16.092], [9.052, 0.771, 24.638], [1.69, 3.914, 17.208], [1.381, 4.064, 19.486], [10.353, 6.017, 24.271], [5.487, 2.843, 18.837], [2.44, 4.268, 23.168], [5.104, 9.515, 24.265], [6.57, 2.519, 22.88], [1.325, 9.518, 22.884], [6.722, 4.342, 19.263], [0.066, 10.143, 19.201], [6.25, 4.264, 24.697], [5.401, 7.103, 14.727], [9.098, 2.522, 22.685], [5.102, 6.016, 24.273], [2.436, 0.769, 23.166], [3.849, 2.525, 22.687], [9.488, 5.952, 20.557], [7.691, 7.767, 23.167], [4.336, 2.62, 20.546], [1.32, 6.016, 22.876], [10.382, 7.698, 20.495], [1.44, 6.368, 16.071], [7.899, 7.798, 21.085], [9.156, 2.609, 20.531], [9.057, 4.275, 24.643], [3.852, 9.515, 22.681], [1.319, 2.518, 22.876], [2.512, 0.532, 21.017], [2.776, 5.664, 18.784], [0.127, 5.51, 18.875], [4.711, 10.468, 15.968], [1.735, 0.675, 19.135], [5.451, 6.108, 18.778], [10.352, 9.516, 24.273], [3.903, 6.143, 20.534], [1.001, 7.765, 24.693], [0.995, 0.769, 24.695], [5.101, 2.517, 24.272], [2.712, 4.346, 21.028], [1.0, 4.265, 24.694], [5.28, 4.459, 20.771], [3.808, 7.768, 24.636], [4.169, 9.614, 20.572], [10.35, 2.518, 24.27], [6.684, 7.619, 19.497], [5.215, 7.775, 20.798], [3.206, 9.551, 16.679], [6.575, 9.516, 22.874], [9.098, 6.019, 22.685], [4.183, 2.422, 16.833], [2.424, 5.418, 17.047], [3.181, 9.734, 18.784], [6.64, 4.796, 16.594], [3.69, 7.607, 16.916], [8.208, 2.991, 18.822], [5.638, 2.682, 12.366], [7.511, 0.142, 16.754], [9.605, 1.696, 17.015], [2.877, 2.476, 19.143], [8.22, 9.039, 18.808], [5.814, 9.52, 18.92], [7.963, 4.866, 15.443], [6.73, 8.077, 17.094], [9.241, 4.054, 16.04], [3.151, 6.503, 13.907], [10.495, 4.19, 20.995], [9.882, 7.334, 17.382], [6.664, 9.307, 14.565]]}, "structure_after_r2SCAN": {"cell_angstrom": [10.5, 10.5, 30.0], "elements": "Si Si O O Si O O Si O Si Si Si O O O O Si Si O O O O Si O O O O O Si O Si O O O O O Si O Si O Si O O O O O O O O O Si O Si Si Si Si O Si O O O O O Si Si O O O O O O Si O O O O O O Hf O O O O O Hf O O Hf O Hf O O Hf O O O Hf Hf O Hf Hf O O Hf O O O O Hf Hf O Hf Hf Hf O O O O Hf O O O O O O O Hf O Hf Hf O O Hf O O O O Hf Hf Hf O Hf O O Ba V O O O O Ba O Ba O O O V O O Ba O Ba Ba", "tags": "1001111011100101110100101010010110101001110001111110100011100001001110101122122121122222211111211212222112122221212111122211111121222121212111221111111111111111111", "positions_angstrom": [[8.241, 4.804, 12.382], [10.06, 7.42, 6.401], [2.42, 7.739, 7.54], [3.724, 8.314, 9.941], [7.582, 9.267, 17.755], [0.875, 3.452, 9.651], [6.452, 5.932, 9.947], [6.4, 3.985, 6.948], [7.805, 1.012, 13.223], [1.338, 1.651, 11.998], [8.781, 0.816, 12.008], [7.18, 6.887, 6.095], [9.618, 8.591, 7.453], [1.964, 0.824, 13.252], [2.889, 2.609, 8.464], [0.6, 9.448, 9.871], [1.982, 4.115, 10.686], [7.7, 4.92, 9.634], [6.654, 5.325, 6.005], [1.373, 5.61, 10.832], [2.307, 5.9, 5.744], [6.117, 7.909, 5.364], [6.075, 6.225, 11.562], [0.992, 3.598, 6.938], [3.58, 4.169, 10.216], [8.722, 7.001, 5.535], [10.052, 7.437, 11.098], [6.251, 1.048, 8.512], [8.091, 9.01, 7.818], [5.154, 5.122, 12.217], [3.432, 8.661, 8.39], [2.005, 0.949, 10.667], [10.215, 1.645, 11.95], [0.709, 1.144, 8.385], [7.691, 3.964, 11.012], [4.889, 4.062, 7.517], [10.256, 5.878, 10.891], [2.571, 5.163, 8.218], [4.986, 8.916, 5.989], [2.597, 9.026, 14.657], [1.546, 0.135, 9.336], [0.911, 1.889, 19.278], [0.806, 8.001, 5.497], [0.138, 6.085, 7.162], [6.625, 2.439, 6.366], [3.742, 9.568, 12.332], [7.841, 1.157, 10.658], [9.83, 4.992, 12.182], [7.792, 4.011, 13.682], [9.229, 5.508, 9.656], [4.63, 8.961, 11.14], [2.778, 10.134, 8.382], [0.046, 8.924, 11.316], [1.266, 2.675, 8.273], [3.678, 4.028, 8.584], [6.469, 0.862, 6.887], [5.52, 7.76, 11.715], [2.383, 9.724, 13.264], [7.579, 6.276, 12.225], [7.447, 4.266, 8.147], [7.717, 10.283, 6.831], [4.834, 8.659, 7.596], [3.55, 8.438, 5.303], [6.86, 0.222, 9.792], [1.484, 5.181, 6.992], [7.299, 7.582, 7.581], [1.932, 3.178, 12.021], [7.753, 9.455, 9.313], [9.27, 9.756, 11.852], [5.354, 0.035, 5.962], [5.582, 10.2, 10.654], [2.321, 7.546, 5.925], [2.372, 0.322, 16.973], [1.224, 8.948, 12.412], [4.468, 3.914, 24.559], [6.913, 7.409, 24.607], [9.055, 0.398, 20.87], [7.233, 5.657, 22.795], [8.35, 0.409, 23.075], [9.036, 6.165, 15.235], [4.512, 5.654, 22.599], [8.626, 5.748, 18.98], [3.394, 7.369, 20.928], [9.766, 9.156, 22.598], [8.35, 3.908, 23.081], [9.72, 7.409, 24.556], [4.467, 0.41, 24.55], [3.101, 7.406, 23.076], [6.908, 0.404, 24.6], [5.826, 6.291, 16.55], [5.736, 0.499, 20.754], [8.544, 3.919, 20.92], [9.938, 9.021, 20.478], [4.365, 4.711, 15.996], [9.714, 0.411, 24.551], [2.224, 3.431, 17.106], [1.992, 3.673, 19.439], [11.014, 5.656, 24.184], [6.109, 2.508, 18.748], [3.101, 3.908, 23.081], [5.766, 9.154, 24.178], [7.232, 2.159, 22.792], [1.986, 9.157, 22.797], [7.349, 4.012, 19.171], [0.686, 9.748, 19.106], [6.912, 3.904, 24.61], [5.979, 6.742, 14.67], [9.76, 2.162, 22.598], [5.764, 5.655, 24.186], [3.098, 0.409, 23.079], [4.511, 2.165, 22.6], [10.101, 5.576, 20.468], [8.353, 7.406, 23.08], [4.979, 2.295, 20.48], [1.982, 5.656, 22.79], [10.982, 7.319, 20.273], [1.894, 5.911, 15.98], [8.548, 7.444, 20.986], [9.764, 2.254, 20.467], [9.718, 3.914, 24.556], [4.514, 9.154, 22.594], [1.981, 2.157, 22.789], [3.134, 0.132, 20.926], [3.376, 5.264, 18.62], [0.737, 5.088, 18.76], [5.118, 10.229, 15.675], [2.333, 0.317, 19.087], [6.0, 5.818, 18.692], [11.013, 9.156, 24.186], [4.529, 5.803, 20.461], [1.663, 7.404, 24.606], [1.657, 0.409, 24.608], [5.763, 2.157, 24.185], [3.37, 4.002, 20.926], [1.661, 3.905, 24.607], [5.945, 4.127, 20.682], [4.47, 7.408, 24.549], [4.811, 9.285, 20.486], [11.012, 2.157, 24.183], [7.296, 7.279, 19.43], [5.854, 7.435, 20.741], [3.679, 9.337, 16.557], [7.237, 9.155, 22.787], [9.76, 5.659, 22.598], [4.753, 2.111, 16.831], [2.893, 4.956, 16.954], [3.829, 9.45, 18.622], [7.179, 4.539, 16.577], [4.135, 7.367, 16.608], [8.832, 2.66, 18.742], [5.79, 2.631, 12.724], [8.04, -0.18, 16.671], [10.202, 1.423, 16.971], [3.495, 2.112, 19.085], [8.82, 8.701, 18.703], [6.428, 9.211, 18.891], [8.448, 4.633, 15.381], [7.208, 7.791, 17.016], [9.678, 3.618, 15.723], [3.545, 6.47, 14.055], [11.132, 3.831, 20.927], [10.613, 7.103, 17.462], [7.18, 8.987, 14.546]]}, "run_times": ["melt and quench of 2 cells with the learned potential PET-MAD, 64 runs (163 atoms): 2,195 to 5,053 s each on 4 vCPUs (AMD EPYC, Intel Xeon).", "r²SCAN relaxation, 128 runs (163 atoms): 127 to 901 s each on 16 vCPUs (AMD EPYC, Intel Xeon).", "HSE06 single point, 4 runs (163 atoms): 440 to 866 s each on 16 vCPUs (AMD EPYC, Intel Xeon)."]}